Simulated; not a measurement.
{"series": "the step X–H + HF → X–F + H₂ (X is the site's own atom), at the dangling bonds in a stack of SiO₂ on strained Si₀.₅Ge₀.₅(001)", "what_changes": "the site", "about": "These values are gathered from the members' own records, and the series may have further members that aren't given here. A pair of members is compared in the methods that have both. The methods disagree on it if two put it in opposite orders, each by more than any stated margin, and it's otherwise too close to tell if one is within that margin. Signs are counted likewise. A percentage is null where the mean size is within the margin. Agreement between methods doesn't show that they're right.", "quantities": [{"quantity": "the barrier from the start, in eV", "methods_and_checks": ["Plane-wave PAW DFT, with waves that fade out about a cutoff of 510 eV and end at 561, the one k-point (¼, ¼, ¼) and 0.01 eV of Gaussian smearing. A learned potential proposed each route, and r²SCAN and HSE06 each relaxed its ends and its elastic band, unless a member's note says otherwise. The other hybrids are single points on HSE06's path, and the other functionals on r²SCAN's. Each member has its own lowest route, so the partner atoms can differ, as well as what the series changes. A route has a start and an end. Each is this route's own local minimum, with the reactants or the products side by side, and their lowest form can lie well under it. A site alone was relaxed once from the clean stack's structure, with no search for lower forms. Against 10 measured activation energies of H₂'s reaction with dangling bonds and of the H's loss, with zero-point terms, HSE06 was 0.35 eV off on average (16% of their size). That missed our marks, but beat predicting no change between like cases. The others' mean misses were: HISS 0.36 eV (17%), r²SCAN 0.39 eV (18%). At the Si and Ge of a channel, its barriers counted from H₂ in the gas were on average 0.33 eV too low (21%), and its energies to free an H atom 0.48 eV too high (18%). Some of the measured barriers count from H₂ dissolved in the oxide, which could move that first error by 0.1 eV (6%) either way. Those are all in Si, SiGe, SiC or SiO₂, and no other material's, passivant's or step's energy was checked. On SiO₂ on strained Si₀.₅Ge₀.₅(001): The disorder of so small a cell leaves a built-in field of about 0.5 V/nm in the film, in HSE06, which shifts its levels with depth."], "members": [{"member": "a dangling bond on Si, backed by one Ge, one O and one Si, at H111, 0.7 Å into the Si₀.₅Ge₀.₅ from interface 2, strained Si₀.₅Ge₀.₅(001) under SiO₂", "note": "In r²SCAN another route's end, with the products placed otherwise, lies 0.41 eV under this one's, so the barrier from there is that much higher.", "HSE06": 1.32, "HISS": 1.43, "r²SCAN": 1.2, "r²SCAN+rVV10": 1.19, "RPBE": 1.17}, {"member": "a dangling bond on Si, backed by three O, at H113, 3.6 Å into the amorphous SiO₂ from interface 2, strained Si₀.₅Ge₀.₅(001) under SiO₂", "note": "In r²SCAN another route's start, with the reactants placed otherwise, lies 0.44 eV under this one's, so the barrier from there is that much higher.", "HSE06": 1.19, "HISS": 1.29, "r²SCAN": 1.16, "r²SCAN+rVV10": 1.17, "RPBE": 1.06}, {"member": "a dangling bond on Si, backed by two Si and one Ge (a centre of the Pb family), at H106, 0.9 Å into the Si₀.₅Ge₀.₅ from interface 1, strained Si₀.₅Ge₀.₅(001) under SiO₂", "note": "In r²SCAN another route's end, with the products placed otherwise, lies 0.12 eV under this one's, so the barrier from there is that much higher.", "HSE06": 1.6, "HISS": 1.75, "r²SCAN": 1.52, "r²SCAN+rVV10": 1.51, "RPBE": 1.39}, {"member": "a dangling bond on Si, backed by two Si and one Ge, at H110, 0.8 Å into the Si₀.₅Ge₀.₅ from interface 2, strained Si₀.₅Ge₀.₅(001) under SiO₂", "note": "In r²SCAN another route's start, with the reactants placed otherwise, lies 0.06 eV under this one's, so the barrier from there is that much higher.", "HSE06": 1.49, "HISS": 1.64, "r²SCAN": 1.4, "r²SCAN+rVV10": 1.4, "RPBE": 1.27}], "agreement": {"margin": 0.05, "all methods": {"on_each_member's_sign": {"agree": 4, "disagree": 0}, "on_each_pair's_order": {"agree": 5, "disagree": 0, "too_close_to_tell": 1}}, "HISS against HSE06": {"on_each_member's_sign": {"agree": 4, "disagree": 0}, "on_each_pair's_order": {"agree": 6, "disagree": 0}, "mean_difference": 0.127, "mean_absolute_difference_as_percent_of_the_mean_size": 9.1, "mean_absolute_difference_in_changes_between_members_as_percent_of_their_mean_size": 13.6}, "r²SCAN against HSE06": {"on_each_member's_sign": {"agree": 4, "disagree": 0}, "on_each_pair's_order": {"agree": 5, "disagree": 0, "too_close_to_tell": 1}, "mean_difference": -0.08, "mean_absolute_difference_as_percent_of_the_mean_size": 5.7, "mean_absolute_difference_in_changes_between_members_as_percent_of_their_mean_size": 20.0}, "r²SCAN+rVV10 against HSE06": {"on_each_member's_sign": {"agree": 4, "disagree": 0}, "on_each_pair's_order": {"agree": 5, "disagree": 0, "too_close_to_tell": 1}, "mean_difference": -0.0825, "mean_absolute_difference_as_percent_of_the_mean_size": 5.9, "mean_absolute_difference_in_changes_between_members_as_percent_of_their_mean_size": 23.6}, "RPBE against HSE06": {"on_each_member's_sign": {"agree": 4, "disagree": 0}, "on_each_pair's_order": {"agree": 6, "disagree": 0}, "mean_difference": -0.178, "mean_absolute_difference_as_percent_of_the_mean_size": 12.7, "mean_absolute_difference_in_changes_between_members_as_percent_of_their_mean_size": 23.6}}}, {"quantity": "the reverse barrier, in eV", "methods_and_checks": ["Plane-wave PAW DFT, with waves that fade out about a cutoff of 510 eV and end at 561, the one k-point (¼, ¼, ¼) and 0.01 eV of Gaussian smearing. A learned potential proposed each route, and r²SCAN and HSE06 each relaxed its ends and its elastic band, unless a member's note says otherwise. The other hybrids are single points on HSE06's path, and the other functionals on r²SCAN's. Each member has its own lowest route, so the partner atoms can differ, as well as what the series changes. A route has a start and an end. Each is this route's own local minimum, with the reactants or the products side by side, and their lowest form can lie well under it. A site alone was relaxed once from the clean stack's structure, with no search for lower forms. Against 10 measured activation energies of H₂'s reaction with dangling bonds and of the H's loss, with zero-point terms, HSE06 was 0.35 eV off on average (16% of their size). That missed our marks, but beat predicting no change between like cases. The others' mean misses were: HISS 0.36 eV (17%), r²SCAN 0.39 eV (18%). At the Si and Ge of a channel, its barriers counted from H₂ in the gas were on average 0.33 eV too low (21%), and its energies to free an H atom 0.48 eV too high (18%). Some of the measured barriers count from H₂ dissolved in the oxide, which could move that first error by 0.1 eV (6%) either way. Those are all in Si, SiGe, SiC or SiO₂, and no other material's, passivant's or step's energy was checked. On SiO₂ on strained Si₀.₅Ge₀.₅(001): The disorder of so small a cell leaves a built-in field of about 0.5 V/nm in the film, in HSE06, which shifts its levels with depth."], "members": [{"member": "a dangling bond on Si, backed by one Ge, one O and one Si, at H111, 0.7 Å into the Si₀.₅Ge₀.₅ from interface 2, strained Si₀.₅Ge₀.₅(001) under SiO₂", "note": "In r²SCAN another route's end, with the products placed otherwise, lies 0.41 eV under this one's, so the barrier from there is that much higher.", "HSE06": 1.65, "HISS": 1.79, "r²SCAN": 1.64, "r²SCAN+rVV10": 1.64, "RPBE": 1.51}, {"member": "a dangling bond on Si, backed by three O, at H113, 3.6 Å into the amorphous SiO₂ from interface 2, strained Si₀.₅Ge₀.₅(001) under SiO₂", "note": "In r²SCAN another route's start, with the reactants placed otherwise, lies 0.44 eV under this one's, so the barrier from there is that much higher.", "HSE06": 2.68, "HISS": 2.84, "r²SCAN": 2.63, "r²SCAN+rVV10": 2.61, "RPBE": 2.67}, {"member": "a dangling bond on Si, backed by two Si and one Ge (a centre of the Pb family), at H106, 0.9 Å into the Si₀.₅Ge₀.₅ from interface 1, strained Si₀.₅Ge₀.₅(001) under SiO₂", "note": "In r²SCAN another route's end, with the products placed otherwise, lies 0.12 eV under this one's, so the barrier from there is that much higher.", "HSE06": 1.95, "HISS": 2.11, "r²SCAN": 1.98, "r²SCAN+rVV10": 1.97, "RPBE": 1.8}, {"member": "a dangling bond on Si, backed by two Si and one Ge, at H110, 0.8 Å into the Si₀.₅Ge₀.₅ from interface 2, strained Si₀.₅Ge₀.₅(001) under SiO₂", "note": "In r²SCAN another route's start, with the reactants placed otherwise, lies 0.06 eV under this one's, so the barrier from there is that much higher.", "HSE06": 1.74, "HISS": 1.92, "r²SCAN": 1.74, "r²SCAN+rVV10": 1.73, "RPBE": 1.56}], "agreement": {"margin": 0.05, "all methods": {"on_each_member's_sign": {"agree": 4, "disagree": 0}, "on_each_pair's_order": {"agree": 5, "disagree": 0, "too_close_to_tell": 1}}, "HISS against HSE06": {"on_each_member's_sign": {"agree": 4, "disagree": 0}, "on_each_pair's_order": {"agree": 6, "disagree": 0}, "mean_difference": 0.16, "mean_absolute_difference_as_percent_of_the_mean_size": 8.0, "mean_absolute_difference_in_changes_between_members_as_percent_of_their_mean_size": 3.6}, "r²SCAN against HSE06": {"on_each_member's_sign": {"agree": 4, "disagree": 0}, "on_each_pair's_order": {"agree": 6, "disagree": 0}, "mean_difference": -0.0075, "mean_absolute_difference_as_percent_of_the_mean_size": 1.1, "mean_absolute_difference_in_changes_between_members_as_percent_of_their_mean_size": 7.6}, "r²SCAN+rVV10 against HSE06": {"on_each_member's_sign": {"agree": 4, "disagree": 0}, "on_each_pair's_order": {"agree": 6, "disagree": 0}, "mean_difference": -0.0175, "mean_absolute_difference_as_percent_of_the_mean_size": 1.4, "mean_absolute_difference_in_changes_between_members_as_percent_of_their_mean_size": 8.2}, "RPBE against HSE06": {"on_each_member's_sign": {"agree": 4, "disagree": 0}, "on_each_pair's_order": {"agree": 5, "disagree": 0, "too_close_to_tell": 1}, "mean_difference": -0.12, "mean_absolute_difference_as_percent_of_the_mean_size": 6.0, "mean_absolute_difference_in_changes_between_members_as_percent_of_their_mean_size": 15.8}}}, {"quantity": "the reaction energy, in eV", "methods_and_checks": ["Plane-wave PAW DFT, with waves that fade out about a cutoff of 510 eV and end at 561, the one k-point (¼, ¼, ¼) and 0.01 eV of Gaussian smearing. A learned potential proposed each route, and r²SCAN and HSE06 each relaxed its ends and its elastic band, unless a member's note says otherwise. The other hybrids are single points on HSE06's path, and the other functionals on r²SCAN's. Each member has its own lowest route, so the partner atoms can differ, as well as what the series changes. A route has a start and an end. Each is this route's own local minimum, with the reactants or the products side by side, and their lowest form can lie well under it. A site alone was relaxed once from the clean stack's structure, with no search for lower forms. Against 10 measured activation energies of H₂'s reaction with dangling bonds and of the H's loss, with zero-point terms, HSE06 was 0.35 eV off on average (16% of their size). That missed our marks, but beat predicting no change between like cases. The others' mean misses were: HISS 0.36 eV (17%), r²SCAN 0.39 eV (18%). At the Si and Ge of a channel, its barriers counted from H₂ in the gas were on average 0.33 eV too low (21%), and its energies to free an H atom 0.48 eV too high (18%). Some of the measured barriers count from H₂ dissolved in the oxide, which could move that first error by 0.1 eV (6%) either way. Those are all in Si, SiGe, SiC or SiO₂, and no other material's, passivant's or step's energy was checked. On SiO₂ on strained Si₀.₅Ge₀.₅(001): The disorder of so small a cell leaves a built-in field of about 0.5 V/nm in the film, in HSE06, which shifts its levels with depth."], "members": [{"member": "a dangling bond on Si, backed by one Ge, one O and one Si, at H111, 0.7 Å into the Si₀.₅Ge₀.₅ from interface 2, strained Si₀.₅Ge₀.₅(001) under SiO₂", "note": "In r²SCAN another route's end, with the products placed otherwise, lies 0.41 eV under this one's, so the barrier from there is that much higher.", "HSE06": -0.33, "HISS": -0.37, "r²SCAN": -0.44, "r²SCAN+rVV10": -0.44, "RPBE": -0.33}, {"member": "a dangling bond on Si, backed by three O, at H113, 3.6 Å into the amorphous SiO₂ from interface 2, strained Si₀.₅Ge₀.₅(001) under SiO₂", "note": "In r²SCAN another route's start, with the reactants placed otherwise, lies 0.44 eV under this one's, so the barrier from there is that much higher.", "HSE06": -1.48, "HISS": -1.55, "r²SCAN": -1.48, "r²SCAN+rVV10": -1.44, "RPBE": -1.61}, {"member": "a dangling bond on Si, backed by two Si and one Ge (a centre of the Pb family), at H106, 0.9 Å into the Si₀.₅Ge₀.₅ from interface 1, strained Si₀.₅Ge₀.₅(001) under SiO₂", "note": "In r²SCAN another route's end, with the products placed otherwise, lies 0.12 eV under this one's, so the barrier from there is that much higher.", "HSE06": -0.34, "HISS": -0.37, "r²SCAN": -0.46, "r²SCAN+rVV10": -0.46, "RPBE": -0.4}, {"member": "a dangling bond on Si, backed by two Si and one Ge, at H110, 0.8 Å into the Si₀.₅Ge₀.₅ from interface 2, strained Si₀.₅Ge₀.₅(001) under SiO₂", "note": "In r²SCAN another route's start, with the reactants placed otherwise, lies 0.06 eV under this one's, so the barrier from there is that much higher.", "HSE06": -0.25, "HISS": -0.28, "r²SCAN": -0.34, "r²SCAN+rVV10": -0.34, "RPBE": -0.28}], "agreement": {"margin": 0.05, "all methods": {"on_each_member's_sign": {"agree": 4, "disagree": 0}, "on_each_pair's_order": {"agree": 4, "disagree": 0, "too_close_to_tell": 2}}, "HISS against HSE06": {"on_each_member's_sign": {"agree": 4, "disagree": 0}, "on_each_pair's_order": {"agree": 5, "disagree": 0, "too_close_to_tell": 1}, "mean_difference": -0.0425, "mean_absolute_difference_as_percent_of_the_mean_size": 7.1, "mean_absolute_difference_in_changes_between_members_as_percent_of_their_mean_size": 3.5}, "r²SCAN against HSE06": {"on_each_member's_sign": {"agree": 4, "disagree": 0}, "on_each_pair's_order": {"agree": 5, "disagree": 0, "too_close_to_tell": 1}, "mean_difference": -0.08, "mean_absolute_difference_as_percent_of_the_mean_size": 13.3, "mean_absolute_difference_in_changes_between_members_as_percent_of_their_mean_size": 10.3}, "r²SCAN+rVV10 against HSE06": {"on_each_member's_sign": {"agree": 4, "disagree": 0}, "on_each_pair's_order": {"agree": 5, "disagree": 0, "too_close_to_tell": 1}, "mean_difference": -0.07, "mean_absolute_difference_as_percent_of_the_mean_size": 15.0, "mean_absolute_difference_in_changes_between_members_as_percent_of_their_mean_size": 13.5}, "RPBE against HSE06": {"on_each_member's_sign": {"agree": 4, "disagree": 0}, "on_each_pair's_order": {"agree": 4, "disagree": 0, "too_close_to_tell": 2}, "mean_difference": -0.055, "mean_absolute_difference_as_percent_of_the_mean_size": 9.2, "mean_absolute_difference_in_changes_between_members_as_percent_of_their_mean_size": 11.4}}}, {"quantity": "the top's height over the separated reactants, with the site neutral, any molecule in the gas and any carrier at the band edge of Si₀.₅Ge₀.₅, in eV", "methods_and_checks": ["Plane-wave PAW DFT, with waves that fade out about a cutoff of 510 eV and end at 561, the one k-point (¼, ¼, ¼) and 0.01 eV of Gaussian smearing. A learned potential proposed each route, and r²SCAN and HSE06 each relaxed its ends and its elastic band, unless a member's note says otherwise. The other hybrids are single points on HSE06's path, and the other functionals on r²SCAN's. Each member has its own lowest route, so the partner atoms can differ, as well as what the series changes. A route has a start and an end. Each is this route's own local minimum, with the reactants or the products side by side, and their lowest form can lie well under it. A site alone was relaxed once from the clean stack's structure, with no search for lower forms. Against 10 measured activation energies of H₂'s reaction with dangling bonds and of the H's loss, with zero-point terms, HSE06 was 0.35 eV off on average (16% of their size). That missed our marks, but beat predicting no change between like cases. The others' mean misses were: HISS 0.36 eV (17%), r²SCAN 0.39 eV (18%). At the Si and Ge of a channel, its barriers counted from H₂ in the gas were on average 0.33 eV too low (21%), and its energies to free an H atom 0.48 eV too high (18%). Some of the measured barriers count from H₂ dissolved in the oxide, which could move that first error by 0.1 eV (6%) either way. Those are all in Si, SiGe, SiC or SiO₂, and no other material's, passivant's or step's energy was checked. On SiO₂ on strained Si₀.₅Ge₀.₅(001): The disorder of so small a cell leaves a built-in field of about 0.5 V/nm in the film, in HSE06, which shifts its levels with depth."], "members": [{"member": "a dangling bond on Si, backed by one Ge, one O and one Si, at H111, 0.7 Å into the Si₀.₅Ge₀.₅ from interface 2, strained Si₀.₅Ge₀.₅(001) under SiO₂", "note": "In r²SCAN another route's end, with the products placed otherwise, lies 0.41 eV under this one's, so the barrier from there is that much higher.", "HSE06": 1.54, "HISS": 1.62, "r²SCAN": 1.19, "r²SCAN+rVV10": 1.02, "RPBE": 1.73}, {"member": "a dangling bond on Si, backed by three O, at H113, 3.6 Å into the amorphous SiO₂ from interface 2, strained Si₀.₅Ge₀.₅(001) under SiO₂", "note": "In r²SCAN another route's start, with the reactants placed otherwise, lies 0.44 eV under this one's, so the barrier from there is that much higher.", "HSE06": 1.42, "HISS": 1.49, "r²SCAN": 1.15, "r²SCAN+rVV10": 1.0, "RPBE": 1.61}, {"member": "a dangling bond on Si, backed by two Si and one Ge (a centre of the Pb family), at H106, 0.9 Å into the Si₀.₅Ge₀.₅ from interface 1, strained Si₀.₅Ge₀.₅(001) under SiO₂", "note": "In r²SCAN another route's end, with the products placed otherwise, lies 0.12 eV under this one's, so the barrier from there is that much higher.", "HSE06": 1.44, "HISS": 1.54, "r²SCAN": 1.17, "r²SCAN+rVV10": 1.02, "RPBE": 1.54}, {"member": "a dangling bond on Si, backed by two Si and one Ge, at H110, 0.8 Å into the Si₀.₅Ge₀.₅ from interface 2, strained Si₀.₅Ge₀.₅(001) under SiO₂", "note": "In r²SCAN another route's start, with the reactants placed otherwise, lies 0.06 eV under this one's, so the barrier from there is that much higher.", "HSE06": 1.65, "HISS": 1.74, "r²SCAN": 1.37, "r²SCAN+rVV10": 1.21, "RPBE": 1.78}], "agreement": {"margin": 0.05, "all methods": {"on_each_member's_sign": {"agree": 4, "disagree": 0}, "on_each_pair's_order": {"agree": 2, "disagree": 0, "too_close_to_tell": 4}}, "HISS against HSE06": {"on_each_member's_sign": {"agree": 4, "disagree": 0}, "on_each_pair's_order": {"agree": 5, "disagree": 0, "too_close_to_tell": 1}, "mean_difference": 0.085, "mean_absolute_difference_as_percent_of_the_mean_size": 5.6, "mean_absolute_difference_in_changes_between_members_as_percent_of_their_mean_size": 12.7}, "r²SCAN against HSE06": {"on_each_member's_sign": {"agree": 4, "disagree": 0}, "on_each_pair's_order": {"agree": 3, "disagree": 0, "too_close_to_tell": 3}, "mean_difference": -0.292, "mean_absolute_difference_as_percent_of_the_mean_size": 19.3, "mean_absolute_difference_in_changes_between_members_as_percent_of_their_mean_size": 31.6}, "r²SCAN+rVV10 against HSE06": {"on_each_member's_sign": {"agree": 4, "disagree": 0}, "on_each_pair's_order": {"agree": 3, "disagree": 0, "too_close_to_tell": 3}, "mean_difference": -0.45, "mean_absolute_difference_as_percent_of_the_mean_size": 29.8, "mean_absolute_difference_in_changes_between_members_as_percent_of_their_mean_size": 40.5}, "RPBE against HSE06": {"on_each_member's_sign": {"agree": 4, "disagree": 0}, "on_each_pair's_order": {"agree": 4, "disagree": 0, "too_close_to_tell": 2}, "mean_difference": 0.153, "mean_absolute_difference_as_percent_of_the_mean_size": 10.1, "mean_absolute_difference_in_changes_between_members_as_percent_of_their_mean_size": 41.8}}}, {"quantity": "the reaction energy between the separated reactants and products, in eV", "methods_and_checks": ["Plane-wave PAW DFT, with waves that fade out about a cutoff of 510 eV and end at 561, the one k-point (¼, ¼, ¼) and 0.01 eV of Gaussian smearing. A learned potential proposed each route, and r²SCAN and HSE06 each relaxed its ends and its elastic band, unless a member's note says otherwise. The other hybrids are single points on HSE06's path, and the other functionals on r²SCAN's. Each member has its own lowest route, so the partner atoms can differ, as well as what the series changes. A route has a start and an end. Each is this route's own local minimum, with the reactants or the products side by side, and their lowest form can lie well under it. A site alone was relaxed once from the clean stack's structure, with no search for lower forms. Against 10 measured activation energies of H₂'s reaction with dangling bonds and of the H's loss, with zero-point terms, HSE06 was 0.35 eV off on average (16% of their size). That missed our marks, but beat predicting no change between like cases. The others' mean misses were: HISS 0.36 eV (17%), r²SCAN 0.39 eV (18%). At the Si and Ge of a channel, its barriers counted from H₂ in the gas were on average 0.33 eV too low (21%), and its energies to free an H atom 0.48 eV too high (18%). Some of the measured barriers count from H₂ dissolved in the oxide, which could move that first error by 0.1 eV (6%) either way. Those are all in Si, SiGe, SiC or SiO₂, and no other material's, passivant's or step's energy was checked. On SiO₂ on strained Si₀.₅Ge₀.₅(001): The disorder of so small a cell leaves a built-in field of about 0.5 V/nm in the film, in HSE06, which shifts its levels with depth."], "members": [{"member": "a dangling bond on Si, backed by one Ge, one O and one Si, at H111, 0.7 Å into the Si₀.₅Ge₀.₅ from interface 2, strained Si₀.₅Ge₀.₅(001) under SiO₂", "note": "In r²SCAN another route's end, with the products placed otherwise, lies 0.41 eV under this one's, so the barrier from there is that much higher.", "HSE06": -0.86, "HISS": -0.89, "r²SCAN": -1.12, "r²SCAN+rVV10": -1.18, "RPBE": -0.78}, {"member": "a dangling bond on Si, backed by three O, at H113, 3.6 Å into the amorphous SiO₂ from interface 2, strained Si₀.₅Ge₀.₅(001) under SiO₂", "note": "In r²SCAN another route's start, with the reactants placed otherwise, lies 0.44 eV under this one's, so the barrier from there is that much higher.", "HSE06": -1.29, "HISS": -1.37, "r²SCAN": -1.48, "r²SCAN+rVV10": -1.52, "RPBE": -1.2}, {"member": "a dangling bond on Si, backed by two Si and one Ge (a centre of the Pb family), at H106, 0.9 Å into the Si₀.₅Ge₀.₅ from interface 1, strained Si₀.₅Ge₀.₅(001) under SiO₂", "note": "In r²SCAN another route's end, with the products placed otherwise, lies 0.12 eV under this one's, so the barrier from there is that much higher.", "HSE06": -0.78, "HISS": -0.81, "r²SCAN": -0.99, "r²SCAN+rVV10": -1.03, "RPBE": -0.77}, {"member": "a dangling bond on Si, backed by two Si and one Ge, at H110, 0.8 Å into the Si₀.₅Ge₀.₅ from interface 2, strained Si₀.₅Ge₀.₅(001) under SiO₂", "note": "In r²SCAN another route's start, with the reactants placed otherwise, lies 0.06 eV under this one's, so the barrier from there is that much higher.", "HSE06": -0.72, "HISS": -0.76, "r²SCAN": -0.94, "r²SCAN+rVV10": -0.99, "RPBE": -0.67}], "agreement": {"margin": 0.05, "all methods": {"on_each_member's_sign": {"agree": 4, "disagree": 0}, "on_each_pair's_order": {"agree": 4, "disagree": 0, "too_close_to_tell": 2}}, "HISS against HSE06": {"on_each_member's_sign": {"agree": 4, "disagree": 0}, "on_each_pair's_order": {"agree": 5, "disagree": 0, "too_close_to_tell": 1}, "mean_difference": -0.045, "mean_absolute_difference_as_percent_of_the_mean_size": 4.9, "mean_absolute_difference_in_changes_between_members_as_percent_of_their_mean_size": 8.9}, "r²SCAN against HSE06": {"on_each_member's_sign": {"agree": 4, "disagree": 0}, "on_each_pair's_order": {"agree": 5, "disagree": 0, "too_close_to_tell": 1}, "mean_difference": -0.22, "mean_absolute_difference_as_percent_of_the_mean_size": 24.1, "mean_absolute_difference_in_changes_between_members_as_percent_of_their_mean_size": 12.3}, "r²SCAN+rVV10 against HSE06": {"on_each_member's_sign": {"agree": 4, "disagree": 0}, "on_each_pair's_order": {"agree": 5, "disagree": 0, "too_close_to_tell": 1}, "mean_difference": -0.267, "mean_absolute_difference_as_percent_of_the_mean_size": 29.3, "mean_absolute_difference_in_changes_between_members_as_percent_of_their_mean_size": 16.2}, "RPBE against HSE06": {"on_each_member's_sign": {"agree": 4, "disagree": 0}, "on_each_pair's_order": {"agree": 5, "disagree": 0, "too_close_to_tell": 1}, "mean_difference": 0.0575, "mean_absolute_difference_as_percent_of_the_mean_size": 6.3, "mean_absolute_difference_in_changes_between_members_as_percent_of_their_mean_size": 15.1}}}]}